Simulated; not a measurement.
{"formula": "Sc3Zr5N8", "space_group": "R-3m", "property": "electric field gradients and quadrupole couplings", "method": {"name": "r²SCAN", "program": "dft", "known_error": "In our tests on 74 crystals, 83 quadrupole couplings of various elements lay typically 10% from the measured ones, and within 25% four times in five, though small ones can be far off."}, "notes": ["The gradients are for atoms at rest. Vzz is the tensor's principal value of largest size. A coupling is the size of eQVzz/h, for the isotope's tabulated quadrupole moment Q (Stone, IAEA, INDC(NDS)-0833, 2021). A site's number counts its element's sites in the structure's order."], "caution": "Some of these results are doubtful; see the notes after them.", "structure": {"cell": {"a": 6.433, "c": 15.79}, "sites": [["Sc", "9d", 0.5, 0, 0.5], ["Zr", "3a", 0, 0, 0], ["Zr", "3b", 0, 0, 0.5], ["Zr", "9e", 0.5, 0, 0], ["N", "6c", 0, 0, 0.2498], ["N", "18h", 0.1661, 0.8339, 0.084]], "relaxed_in": "r²SCAN", "starting_structure": "a calculated one from the Alexandria database"}, "values": {"sites": {"Sc": {"Vzz_1e21_V_per_m2": 0.18, "asymmetry": 0.8, "Vzz_axis": "at 64° to its shortest bond (to N)", "isotope": "45Sc", "quadrupole_coupling_size_MHz": 0.975, "highest_NQR_line_MHz": 0.195}, "Zr1": {"Vzz_1e21_V_per_m2": -0.83, "asymmetry": 0.0, "isotope": "91Zr", "quadrupole_coupling_size_MHz": 3.54, "highest_NQR_line_MHz": 1.06}, "Zr2": {"Vzz_1e21_V_per_m2": 0.68, "asymmetry": 0.0, "isotope": "91Zr", "quadrupole_coupling_size_MHz": 2.88, "highest_NQR_line_MHz": 0.864}, "Zr3": {"Vzz_1e21_V_per_m2": -0.71, "asymmetry": 0.24, "isotope": "91Zr", "quadrupole_coupling_size_MHz": 3.01, "highest_NQR_line_MHz": 0.892}, "N1": {"Vzz_1e21_V_per_m2": 0.0}, "N2": {"Vzz_1e21_V_per_m2": -0.24, "asymmetry": 0.01, "isotope": "14N", "quadrupole_coupling_size_MHz": 0.119, "highest_NQR_line_MHz": 0.089}}}, "ground_state": {"method": "r²SCAN", "program": "dft", "energy_above_hull_meV_per_atom": 7, "magnetic_order": "none"}, "notes_on_the_results": {"notes": ["At Sc, a coarser mesh of k-points changes the gradient by 13%.", "At N1, Vzz is under 0.005 in size, and is counted as zero.", "At Zr1, Zr2, Zr3 and N2, a coarser mesh of k-points may change the gradient by up to a quarter, or by 0.04 × 10²¹ V/m² where it is small."]}, "run_times": {"this_property": ["r²SCAN single point with electric field gradients, 2 runs (16 atoms): 6 s (8×8×8 k-mesh) and 9 s (1,024 k-points) on 16 vCPUs (AMD EPYC)."]}}